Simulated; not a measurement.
{"formula": "Hf2PdZn3", "space_group": "P6/mmm", "property": "plasma frequency and Fermi velocity", "method": {"name": "r²SCAN", "program": "The DFT code and BoltzTraP2 26.3.1", "known_error": "In our tests on 28 metals, its plasma frequencies missed the measured ones by 13% in the median and were mostly too high, most of all in the magnets Fe and FeSn, at 1.7 and 2.6 times the measured."}, "notes": ["BoltzTraP2 interpolated the bands from 594 irreducible k-points. The sums over the Fermi surface are at 300 K, without spin–orbit coupling. The plasma frequency is Drude's, unscreened. All electrons are taken to have one mean free path λ, which isn't calculated. Correlations that make electrons heavier are left out."], "structure": {"cell": {"a": 8.662, "c": 3.069}, "sites": [["Hf", "1a", 0, 0, 0], ["Hf", "3f", 0.5, 0, 0], ["Pd", "2d", "1/3", "2/3", 0.5], ["Zn", "6m", 0.164, 0.328, 0.5]], "relaxed_in": "r²SCAN", "starting_structure": "a calculated one from the Alexandria database"}, "values": {"plasma_frequency_eV": 3.96, "rms_fermi_velocity_1e5_m_per_s": 3.95, "resistivity_times_mean_free_path_1e-16_ohm_m2": 13.7, "lowest_plasma_frequency_eV": 3.19, "highest_plasma_frequency_eV": 5.17, "resistivity_times_mean_free_path_along_best_axis_1e-16_ohm_m2": 8.09, "resistivity_times_mean_free_path_along_worst_axis_1e-16_ohm_m2": 20.9}, "ground_state": {"method": "r²SCAN", "program": "dft", "energy_above_hull_meV_per_atom": 51, "magnetic_order": "none"}, "notes_on_the_results": {"notes": ["The plasma frequency is 3.19 eV in the ab plane and 5.17 along c, with a root mean square of 3.96. On their own k-mesh, these sums have 0.64 states per eV and atom at the Fermi level.", "The resistivity times λ is 20.9 × 10⁻¹⁶ Ω m² in the ab plane and 8.09 along c, with a harmonic mean of 13.7."]}, "run_times": {"this_property": ["r²SCAN single point with band energies (12 atoms, 325 k-points, bands at 48 k-points): 23 s on 4 vCPUs (Intel Xeon).", "r²SCAN single point with band energies, 6 runs (12 atoms, 325 k-points): from 9 s (bands at 110 k-points) to 48 s (bands at 320 k-points) on 16 vCPUs, summing to 3.0 min.", "BoltzTraP2, band interpolation and Boltzmann transport, 4 runs (12 atoms, 9 bands): from 4 s (48 irreducible k-points) to 7 s (594 irreducible k-points) on 4 vCPUs (Intel Xeon), summing to 20 s.", "Together these used 50 vCPU-minutes."]}}